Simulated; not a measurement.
{"formula": "CoHf6Cl15", "space_group": "Im-3m", "property": "spin–orbit splittings at the band edges", "method": {"name": "r²SCAN with spin–orbit coupling", "program": "dft", "known_error": "In our tests on 11 semiconductors with no atom heavier than tellurium, r²SCAN's split-off energies were typically 5% under the measured ones (in Carrier and Wei, arXiv:cond-mat/0403409), while its gaps are usually too narrow, and its spin splittings have had only one test against measurement (Sakano et al., arXiv:1205.3005)."}, "notes": ["The bands, and so the gap, were made self-consistent with spin–orbit coupling, with no atom moved.", "The crystal has an inversion, which with time reversal keeps every level twofold, so no band's spins are split.", "The remaining notes are on the crystal's structure and ground state.", "The gap of a halide in r²SCAN is typically 25 to 35% too narrow, by our tests.", "With spin–orbit coupling a gap in r²SCAN is usually too narrow, so it needn't be nearer the real one than the gap without."], "caution": "The crystal's structure or ground state is in some doubt; see the notes after the results.", "values": {"r²SCAN_gap_without_the_coupling_eV": 1.56, "r²SCAN_gap_with_the_coupling_eV": 1.44, "valence_top_at": "Γ", "conduction_bottom_at": "Γ", "valence_split_off_energy_eV": 0.16, "valence_spin_splitting_meV": 0, "valence_spin_splitting_coefficient_α_eV_Å": 0, "conduction_split_off_energy_eV": 0.022, "conduction_spin_splitting_meV": 0, "conduction_spin_splitting_coefficient_α_eV_Å": 0}, "structure": {"cell": {"a": 10.17}, "sites": [["Co", "2a", 0, 0, 0], ["Hf", "12e", 0.2373, 0, 0], ["Cl", "6b", 0, 0.5, 0.5], ["Cl", "24h", 0, 0.2482, 0.2482]], "relaxed_in": "r²SCAN", "starting_structure": "a guess, made by putting other elements into another crystal's structure, and relaxing or resizing it with learned potentials"}, "ground_state": {"method": "r²SCAN", "program": "dft", "energy_above_hull_meV_per_atom": 0, "magnetic_order": "none"}, "notes_on_the_results": {"notes": ["Without the coupling, the valence edge at Γ is a threefold level. With it, the edge there is twofold, counting spins, and a fourfold level lies 161 meV lower, which is the split-off energy. The coupling has the reverse of its sign in p orbitals, so papers often give this energy a minus sign.", "Without the coupling, the conduction edge at Γ is a threefold level. With it, the edge there is twofold, counting spins, and a fourfold level lies 22 meV higher, which is the split-off energy.", "The remaining notes are on the crystal's structure and ground state.", "The ground state's band edges weren't searched for again with spin–orbit coupling, so its gap with that may be too wide."]}, "run_times": {"this_property": ["r²SCAN+SOC single point with band energies (22 atoms, 3×3×3 k-mesh, with a search for the band edges over many further k-points): 29 s on 16 vCPUs (Intel Xeon)."]}}